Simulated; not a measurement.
{"formula": "Ti3Si", "space_group": "P4_2/n", "property": "surface energy and work function", "of": {"face": "(1 1 0)", "termination": "2 Ti, with Si at 0.37 Å beneath it as cut"}, "method": {"name": "r²SCAN on a slab", "program": "dft", "known_error": "In our r²SCAN tests on four faces of Fe and Ni, work functions were 0.25 to 1.0 eV too low, and Fe's mean surface energy matched measurement; other magnets' are untested."}, "notes": ["Those differ slightly, which adds to the error of any difference between the runs, and can by itself fail a check.", "The slab was started in the crystal's magnetic order, and no other was tried at the face.", "The surface stress is rough: in our test on one face of a metal, it went from 0.8 to 1.9 N/m with the mesh and the thickness.", "The moments are sizes, for each element's outermost atoms, however deep those lie. Each is within a sphere whose radius is about 0.4 of its atom's shortest bond, so a change in that bond at the face changes the value by that alone.", "The cut breaks 27.4 Ti–Ti (2.97 to 3.08 Å) and 16.4 Ti–Si (2.60 to 2.67 Å) bonds per nm², for the two new faces together.", "The slab is bare and stoichiometric. A learned potential (PET-OMat) chose its cut and starting positions, from which r²SCAN relaxed it. A reconstruction may have been missed, and no other thickness was tried.", "The remaining notes are on the crystal's structure and ground state.", "r²SCAN can give a metal moments that are too large, or that the real one lacks, and can choose the wrong order."], "structure": {"origin_choice": 2, "cell": {"a": 10.14, "c": 5.095}, "sites": [["Ti", "8g", 0.0334, 0.5704, 0.2464], ["Ti", "8g", 0.1068, 0.2203, 0.0289], ["Ti", "8g", 0.1414, 0.6677, 0.7167], ["Si", "8g", 0.0456, 0.2063, 0.536]], "relaxed_in": "r²SCAN", "starting_structure": "a calculated one from the Materials Project", "slab": {"atoms": 64, "thickness_A": 14.3, "surface_cell": {"a": 5.09, "b": 14.34, "gamma": 90.0}}}, "values": {"surface_energy_J_per_m2": 1.95, "work_function_eV": 3.67, "tensile_surface_stress_averaged_over_directions_N_per_m": -0.3, "outer_atoms_move_out_from_slab_middle_A": {"Ti": -0.27}, "moment_within_spheres_of_topmost_atoms_μB": {"Ti": {"least": 0.5, "greatest": 0.93}}, "their_moment_within_spheres_in_the_crystal_μB": {"Ti": 0.3}}, "ground_state": {"method": "r²SCAN", "program": "dft", "energy_above_hull_meV_per_atom": 8, "magnetic_order": "antiferromagnetic"}, "run_times": {"this_property": ["The learned potential PET-OMat, first guess at the structure, which DFT may not use (32 atoms): 10 s on 4 vCPUs (AMD EPYC).", "The learned potential PET-OMat, screening and relaxations of candidate slabs, 4 runs: from 47 s (at most 96 atoms, 1 face) to 2.6 min (at most 96 atoms, 8 faces) on 16 vCPUs (AMD EPYC), summing to 7.2 min.", "r²SCAN relaxation in a fixed cell (64 atoms, 24 k-points, spin-polarised, cell with vacuum, 5 steps): 6.4 min on 16 vCPUs (AMD EPYC).", "r²SCAN relaxation in a fixed cell, 2 runs (96 atoms, 16 k-points, spin-polarised, cell with vacuum): 7.5 min (5 steps) and 11 min (8 steps) on 32 vCPUs (AMD EPYC).", "r²SCAN single point, 7 runs (spin-polarised): from 3.6 min (32 atoms, 468 k-points) to 13 min (64 atoms, 66 k-points, cell with vacuum) on 16 vCPUs (AMD EPYC), summing to 56 min.", "r²SCAN relaxation in a fixed cell, with its SCF unconverged (64 atoms, 32 k-points, spin-polarised, cell with vacuum): 60 min on 16 vCPUs (AMD EPYC).", "r²SCAN relaxation in a fixed cell (64 atoms, 32 k-points, spin-polarised, cell with vacuum, 5 steps): 5.6 h on 32 vCPUs (Intel Xeon).", "Together these used 225 vCPU-hours.", "These runs were for 4 cuts of its faces together."]}}